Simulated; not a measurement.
{"formula": "Sc2HfFe", "space_group": "Cmcm", "property": "plasma frequency and Fermi velocity", "method": {"name": "r²SCAN", "program": "The DFT code and BoltzTraP2 26.3.1", "known_error": "In our tests on 28 metals, its plasma frequencies missed the measured ones by 13% in the median and were mostly too high, most of all in the magnets Fe and FeSn, at 1.7 and 2.6 times the measured."}, "notes": ["BoltzTraP2 interpolated the bands from 551 irreducible k-points. The sums over the Fermi surface are at 300 K, without spin–orbit coupling. The plasma frequency is Drude's, unscreened. All electrons are taken to have one mean free path λ, which isn't calculated. Correlations that make electrons heavier are left out.", "These are the figures of the magnetic order that is given, and can change much with that order.", "The remaining notes are on the crystal's structure and ground state.", "r²SCAN puts the magnetic metals Cr, Fe and Co too low in energy beside many of their compounds, so one that has been made can seem unstable, most of all where that element is among its competing phases.", "r²SCAN can give a metal moments that are too large, or that the real one lacks, and can choose the wrong order."], "values": {"plasma_frequency_eV": 2.25, "rms_fermi_velocity_1e5_m_per_s": 2.19, "resistivity_times_mean_free_path_1e-16_ohm_m2": 23.1, "lowest_plasma_frequency_eV": 1.7, "highest_plasma_frequency_eV": 2.89, "resistivity_times_mean_free_path_along_best_axis_1e-16_ohm_m2": 14.8, "resistivity_times_mean_free_path_along_worst_axis_1e-16_ohm_m2": 39.1}, "structure": {"cell": {"a": 3.407, "b": 11.068, "c": 8.517}, "sites": [["Sc", "8f", 0, 0.1377, 0.0628], ["Hf", "4c", 0, 0.4337, 0.25], ["Fe", "4c", 0, 0.7615, 0.25]], "relaxed_in": "r²SCAN", "starting_structure": "a calculated one from the Alexandria database"}, "ground_state": {"method": "r²SCAN", "program": "dft", "energy_above_hull_meV_per_atom": 128, "magnetic_order": "antiferromagnetic"}, "notes_on_the_results": {"notes": ["The plasma frequency is 2.89 eV along a, 2.01 along c and 1.70 along b, with a root mean square of 2.25. On their own k-mesh, these sums have 0.82 states per eV and atom at the Fermi level.", "The resistivity times λ is 14.8 × 10⁻¹⁶ Ω m² along a, 27.3 along c and 39.1 along b, with a harmonic mean of 23.1."]}, "run_times": {"this_property": ["r²SCAN single point with band energies, 5 runs (8 atoms, 576 k-points, spin-polarised): from 24 s (bands at 88 k-points) to 90 s (bands at 551 k-points) on 16 vCPUs, summing to 4.7 min.", "BoltzTraP2, band interpolation and Boltzmann transport, 3 runs (8 atoms): from 6 s (12 bands, 88 irreducible k-points) to 7 s (14 bands, 238 irreducible k-points) on 4 vCPUs (AMD EPYC), summing to 19 s.", "Together these used 76 vCPU-minutes."]}}